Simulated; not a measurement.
{"formula": "SrPdAu11", "space_group": "C2/m", "property": "electric field gradients and quadrupole couplings", "method": {"name": "r²SCAN", "program": "our DFT code", "known_error": "These runs use's own PAW data, which differ from the ground state's."}, "notes": ["The gradients are for atoms at rest. Vzz is the tensor's principal value of largest size. A coupling is the size of eQVzz/h, for the isotope's tabulated quadrupole moment Q (Stone, IAEA, INDC(NDS)-0833, 2021). A site's number counts its element's sites in the structure's order.", "Spin–orbit coupling is left out, which can move the gradients at and beside Au. In our tests it moved some heavy elements' by next to nothing, and Bi's in Bi₂Se₃ by over half."], "caution": "Some of these results are doubtful; see the notes after them.", "structure": {"cell": {"a": 5.682, "b": 13.343, "c": 7.106, "beta": 112.26}, "sites": [["Sr", "2a", 0, 0, 0], ["Pd", "2c", 0, 0, 0.5], ["Au", "2d", 0, 0.5, 0.5], ["Au", "4e", 0.25, 0.25, 0], ["Au", "8j", 0.1103, 0.392, 0.2183], ["Au", "8j", 0.1571, 0.1722, 0.3523]], "relaxed_in": "r²SCAN", "starting_structure": "a calculated one from the Alexandria database"}, "values": {"sites": {"Sr": {"Vzz_1e21_V_per_m2": 1.29, "asymmetry": 0.99, "isotope": "87Sr", "quadrupole_coupling_size_MHz": 9.5, "highest_NQR_line_MHz": 1.45}, "Pd": {"Vzz_1e21_V_per_m2": 4.83, "asymmetry": 0.82, "isotope": "105Pd", "quadrupole_coupling_size_MHz": 77.0, "highest_NQR_line_MHz": 21.0}, "Au1": {"Vzz_1e21_V_per_m2": -21.8, "asymmetry": 0.62, "Vzz_axis": "at 41° to its shortest bond (to Au)", "isotope": "197Au", "quadrupole_coupling_size_MHz": 288, "highest_NQR_line_MHz": 153}, "Au2": {"Vzz_1e21_V_per_m2": -16.8, "asymmetry": 0.92, "Vzz_axis": "at 39° to its shortest bond (to Au)", "isotope": "197Au", "quadrupole_coupling_size_MHz": 222, "highest_NQR_line_MHz": 126}, "Au3": {"Vzz_1e21_V_per_m2": -22.7, "asymmetry": 0.2, "Vzz_axis": "at 32° to its shortest bond (to Au)", "isotope": "197Au", "quadrupole_coupling_size_MHz": 300, "highest_NQR_line_MHz": 151}, "Au4": {"Vzz_1e21_V_per_m2": -12.7, "asymmetry": 0.72, "Vzz_axis": "at 32° to its shortest bond (to Pd)", "isotope": "197Au", "quadrupole_coupling_size_MHz": 168, "highest_NQR_line_MHz": 91.0}}}, "ground_state": {"method": "r²SCAN", "program": "our DFT code", "energy_above_hull_meV_per_atom": 12, "magnetic_order": "none"}, "notes_on_the_results": {"notes": ["By Löwdin's projections in our DFT code, Au1's d orbitals hold 9.73 electrons, and dxy + dx²−y² − (dxz + dyz)/2 − dz² is +0.03, with z along the axis of Vzz; Au2's d orbitals hold 9.73 electrons, and dxy + dx²−y² − (dxz + dyz)/2 − dz² is +0.03, with z along the axis of Vzz; Au3's d orbitals hold 9.75 electrons, and dxy + dx²−y² − (dxz + dyz)/2 − dz² is +0.04, with z along the axis of Vzz. These counts move charge from anions to cations, so they compare only between sites with like neighbours, and to about 0.03 electron. A positive imbalance makes Vzz more positive, but uneven p orbitals, which aren't counted, often outweigh it.", "The gradient at Pd is what is left of large parts that cancel. In our repeats of gradients over 0.3 × 10²¹ V/m² that passed our other checks, our DFT code's and VASP's sizes differed by over a quarter at 3 of 36 sites of Pd.", "The gradient at Au1, Au2, Au3 and Au4 is less sure than the known error says. Those of linear gold(I) were 11 to 38% too small, and those of square-planar gold(III) up to 1.9 mm/s off, most of all where the measured one is near zero.", "At Sr and Pd, a coarser mesh of k-points may change the gradient by up to a quarter, or by 0.04 × 10²¹ V/m² where it is small.", "Where the asymmetry is near 1, Vzz's sign and axis say little."]}, "run_times": {"this_property": ["Our DFT code, r²SCAN single point with electric field gradients (13 atoms, 864 k-points): 78 s on 16 vCPUs (Intel Xeon).", "Our DFT code, r²SCAN single point with electric field gradients on a coarser k-mesh as a check (13 atoms, 420 k-points): 2.5 min on 4 vCPUs (Intel Xeon).", "Our DFT code, r²SCAN single point (13 atoms, 420 k-points): 24 s on 16 vCPUs (AMD EPYC).", "Together these used 37 vCPU-minutes."]}}